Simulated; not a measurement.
{"formula": "AgAuCr2Se4", "space_group": "P-6m2", "property": "Mössbauer parameters", "of": {"nucleus": "197Au"}, "method": {"name": "r²SCAN", "program": "dft", "known_error": "Those of linear gold(I) were 11 to 38% too small, and those of square-planar gold(III) up to 1.9 mm/s off, most of all where the measured one is near zero. These runs use the DFT code's usual PAW data, as the ground state did."}, "notes": ["The hyperfine field rests on the calculated magnetic order, leaves out its orbital and dipolar parts, which can be as large, and isn't given as a value. It has hardly been tested at this nucleus, and may be several times off.", "Spin–orbit coupling is left out, which can move the gradients at and beside Au. In our tests it moved some heavy elements' by next to nothing, and Bi's in Bi₂Se₃ by over half.", "The gradients are those of the magnetic state, whose order, uneven filling of the orbitals or slight distortion can give a site a gradient or an asymmetry that the structure's symmetry forbids.", "The remaining notes are on the crystal's structure and ground state.", "With spin–orbit coupling a gap in r²SCAN is usually too narrow, so it needn't be nearer the real one than the gap without.", "r²SCAN can choose the wrong magnetic order, or give one to a crystal that really has none."], "caution": "The crystal's structure or ground state is in some doubt; see the notes after the results.", "structure": {"cell": {"a": 3.72, "c": 15.119}, "sites": [["Ag", "1a", 0, 0, 0], ["Au", "1d", "1/3", "2/3", 0.5], ["Cr", "2i", "2/3", "1/3", 0.2526], ["Se", "2g", 0, 0, 0.1638], ["Se", "2h", "1/3", "2/3", 0.3403]], "relaxed_in": "r²SCAN", "starting_structure": "a calculated one from the Open Quantum Materials Database"}, "values": {"sites": {"Au": {"isomer_shift_mm_per_s": null, "quadrupole_splitting_mm_per_s": -4.41, "Vzz_1e21_V_per_m2": -41.6, "asymmetry": 0, "Vzz_axis": "along c (towards a neighbouring Se)", "contact_hyperfine_field_T": null}}}, "ground_state": {"method": "r²SCAN", "program": "dft", "energy_above_hull_meV_per_atom": 10, "magnetic_order": "antiferromagnetic"}, "notes_on_the_results": {"notes": ["The parameters are for atoms at rest. Velocities are for the γ ray of 77.3 keV. The splitting has the sign of eQVzz, for the ground level's tabulated quadrupole moment Q of +547 mb (Stone, IAEA, INDC(NDS)-0833, 2021).", "At Au the isomer shift comes out as +1.51 mm/s.", "At Au the calculation gives a contact hyperfine field of zero.", "By Löwdin's projections in the DFT code, Au's d orbitals hold 9.73 electrons, and dxy + dx²−y² − (dxz + dyz)/2 − dz² is +0.22, with z along the axis of Vzz. These counts move charge from anions to cations, so they compare only between sites with like neighbours, and to about 0.03 electron. A positive imbalance makes Vzz more positive, but uneven p orbitals, which aren't counted, often outweigh it.", "The isomer shift is against a source in Pt, from the density at the nucleus by a straight line that is fitted to the measured shifts of 12 sites. It misses those by nearly a fifth of their range, so the shift isn't given as a value.", "The remaining notes are on the crystal's structure and ground state.", "Without a U, the gap in r²SCAN of a compound with moments on an open d shell can be several times too narrow."]}, "run_times": {"this_property": ["r²SCAN single point with electric field gradients (8 atoms, 300 k-points, spin-polarised): 2.3 min on 4 vCPUs (Intel Xeon).", "r²SCAN single point (8 atoms, 300 k-points, spin-polarised): 93 s on 4 vCPUs (AMD EPYC).", "Together these used 16 vCPU-minutes."]}}